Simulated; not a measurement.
{"formula": "ScMo2Al4", "space_group": "I4/mmm", "property": "relaxed structure and formation energy", "method": {"name": "r²SCAN", "program": "dft", "known_error": "On alloys and other crystals with few anions or none in our tests, it missed measured formation enthalpies by 0.05 eV per atom and volumes by 1.5% on average. Its competing phases and elements may have used any of our builds. Put on one zero, their energies agreed within 0.13 meV per atom in nine of ten, but about one magnetic run in fifty ended in another state."}, "notes": ["A learned potential took the relaxation's first steps, and DFT finished it. No distortion of lower symmetry was looked for, except any that an order of spins or orbitals brings, so the crystal may be unstable against one.", "The hull is built from a list of measured and predicted phases of these elements, in the same method. Most of those were relaxed by a learned potential and then loosely by DFT, which in a few left the potential's cell as it was.", "In our tests the cohesive energies of 22 transition metals missed by 0.4 eV per atom on average, and a compound carries its elements' errors in proportion.", "The states at the Fermi level are averaged over about 0.1 eV.", "The formation energy is relative to hcp Sc (ferromagnetic in r²SCAN, unlike the real metal; the moments lower that metal by about 40 meV per Sc atom), bcc Mo and fcc Al.", "Our list of phases has no other structure of this formula, so none was compared."], "values": {"formation_energy_eV_per_atom": -0.402, "energy_above_hull_meV_per_atom": 7, "cohesive_energy_eV_per_atom": 4.64, "band_gap_eV": 0.0, "states_at_fermi_level_per_eV_per_atom": 0.44, "unenhanced_sommerfeld_coefficient_mJ_per_K2_per_mol_of_atoms": 1.03, "density_g_per_cm3": 4.96, "volume_Å3_per_atom": 16.5, "magnetic_order": "none", "dimensions_of_bonding": 3, "is_polar": false, "nearest_neighbours_Å": {"Al–Al": 2.59, "Mo–Mo": 2.65, "Sc–Al": 2.84}, "neighbours": {"Sc": "12 Al (4 at 2.84 and 8 at 3.22 Å)", "Mo": "2 Mo at 2.65 Å and 8 Al at 2.73 Å", "Al": "4 Al (2 at 2.59 and 2 at 2.83 Å), 4 Mo at 2.73 Å and 3 Sc (1 at 2.84 and 2 at 3.22 Å)"}, "shortest_distances_of_other_pairs_Å": {"Sc–Mo": 3.56}, "lowest_mixture_of_other_formulas": [{"formula": "ScAl2", "space_group": "Fd-3m", "share_of_atoms": 0.429, "formation_energy_eV_per_atom": -0.53, "structure_is_from": "the Materials Project"}, {"formula": "Mo3Al8", "space_group": "C2/m", "share_of_atoms": 0.299, "formation_energy_eV_per_atom": -0.372, "structure_is_from": "the Materials Project"}, {"formula": "Mo3Al", "space_group": "Pm-3n", "share_of_atoms": 0.272, "formation_energy_eV_per_atom": -0.257, "structure_is_from": "the Materials Project"}], "energy_above_that_mixture_meV_per_atom": 7}, "structure": {"cell": {"a": 6.606, "c": 5.294}, "sites": [["Sc", "2a", 0, 0, 0], ["Mo", "4d", 0, 0.5, 0.25], ["Al", "8h", 0.3037, 0.3037, 0]], "relaxed_in": "r²SCAN", "before_relaxation": {"source": "a calculated one, made by putting other elements into a structure from the Materials Project or the Crystallography Open Database and relaxing it with the learned potential PET-OMat", "space_group": "I4/mmm", "cell": {"a": 6.624, "c": 5.327}, "sites": [["Sc", "2a", 0, 0, 0], ["Mo", "4d", 0, 0.5, 0.25], ["Al", "8h", 0.3027, 0.3027, 0]]}}, "notes_on_the_results": {"notes": ["No lower state came from starting with parallel or opposed spins."]}, "run_times": {"relaxation_and_ground_state": ["r²SCAN single point, 11 runs: from 3 s (7 atoms, 360 k-points, light settings) to 12 s (7 atoms, 7×7×7 k-mesh, spin-polarised, light settings) on 4 vCPUs, summing to 85 s.", "r²SCAN single point, 2 runs (14 atoms, spin-polarised, light settings): 5 s (160 k-points) and 9 s (180 k-points) on 16 vCPUs (AMD EPYC).", "r²SCAN relaxation (7 atoms, 7×7×7 k-mesh, 5 steps): 6 s on 4 vCPUs (AMD EPYC 9R45).", "r²SCAN single point with band energies (7 atoms, 360 k-points, bands at 216 k-points): 13 s on 4 vCPUs (Intel Xeon 6975P-C).", "Together these used 11 vCPU-minutes."]}}